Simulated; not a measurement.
{"formula": "MnSnF6", "space_group": "R-3", "property": "relaxed structure and formation energy", "method": {"name": "r²SCAN+U (U = 1.7 eV on Mn)", "program": "dft", "known_error": "On oxides and halides with a U in our tests, it missed measured formation enthalpies by 0.03 eV per atom and volumes by 1% on average. Its competing phases and elements may have used any of our builds. Put on one zero, their energies agreed within 0.13 meV per atom in nine of ten, but about one magnetic run in fifty ended in another state."}, "notes": ["The values with spin–orbit coupling rest on a further run, with no atom moved and the spins started along c. All the others leave it out.", "The hull is built from a list of measured and predicted phases of these elements, in the same method. Most of those were relaxed by a learned potential and then loosely by DFT, which in a few left the potential's cell as it was.", "The energies of the metals with a U, and of O₂, F₂ and Cl₂, each have a shift that is fitted to measured formation enthalpies.", "In our tests on fluorides of Cr and Co, the method favoured the metal's higher valence by about 0.2 eV per metal atom, which bears on the energy above the hull.", "The formation energy is relative to Mn's fitted energy, grey Sn and F₂'s fitted energy.", "Our list of phases has no other structure of this formula, so none was compared.", "Its gap is called direct or indirect in the zone of the magnetic cell, which is twice as large as the crystal's primitive cell and folds its bands.", "In our tests on five chlorides and bromides, the gap in r²SCAN with a U was up to 1.5 eV too narrow. We have tested no fluoride, whose gap may be several eV too narrow.", "r²SCAN+U can choose the wrong magnetic order, or give one to a crystal that really has none."], "values": {"formation_energy_eV_per_atom": -2.85, "energy_above_hull_meV_per_atom": 0, "band_gap_eV": 3.0, "gap_is_direct": true, "least_direct_gap_eV": 3.0, "density_g_per_cm3": 4.13, "volume_Å3_per_atom": 14.47, "magnetic_order": "antiferromagnetic", "kind_of_order_is_decided_in_this_method": true, "net_moment_μB_per_formula_unit": 0.0, "formation_energy_with_spin_orbit_eV_per_atom": -2.847, "band_gap_with_spin_orbit_eV": 3.0, "dimensions_of_bonding": 3, "is_polar": false, "nearest_neighbours_Å": {"Sn–F": 1.97, "Mn–F": 2.11}, "neighbours": {"Mn": "6 F at 2.11 Å [MnF₆ octahedron]", "Sn": "6 F at 1.97 Å [SnF₆ octahedron]", "F": "1 Sn at 1.97 Å and 1 Mn at 2.11 Å (Sn–F–Mn 143°)"}, "shortest_distances_of_other_pairs_Å": {"Mn–Sn": 3.88}, "lowest_mixture_of_other_formulas": [{"formula": "SnF4", "space_group": "I4/mmm", "share_of_atoms": 0.625, "formation_energy_eV_per_atom": -2.639, "structure_is_from": "the Materials Project"}, {"formula": "MnF2", "space_group": "P4_2/mnm", "share_of_atoms": 0.375, "formation_energy_eV_per_atom": -2.953, "structure_is_from": "the Materials Project"}], "energy_above_that_mixture_meV_per_atom": -93}, "measured": ["Measured: density 3.98 g/cm³ (LiSbF6 type, pycnometry).", "Measured: density 3.99 g/cm³ (LiSbF6 type, from X-ray cell).", "Measured: volume 14.93 Å³/atom (diffraction)."], "structure": {"cell": {"a": 5.292, "c": 14.322}, "sites": [["Mn", "3a", 0, 0, 0], ["Sn", "3b", 0, 0, 0.5], ["F", "18f", 0.0119, 0.3845, 0.2468]], "relaxed_in": "r²SCAN+U (U = 1.7 eV on Mn)", "before_relaxation": {"source": "a calculated one from the Open Quantum Materials Database", "space_group": "P-1", "cell": {"a": 4.852, "b": 4.877, "c": 5.383, "alpha": 63.86, "beta": 63.53, "gamma": 60.56}, "sites": [["Mn", "1a", 0, 0, 0], ["Sn", "1h", 0.5, 0.5, 0.5], ["F", "2i", 0.0761, 0.7417, 0.7458], ["F", "2i", 0.2582, 0.5659, 0.2509], ["F", "2i", 0.4337, 0.0793, 0.7448]]}}, "notes_on_the_results": {"notes": ["DFT reaches this structure both by itself and after a learned potential has taken the relaxation's first steps. No distortion of lower symmetry was looked for, except any that an order of spins or orbitals brings, so the crystal may be unstable against one.", "The crystal's relaxation began in space group P-1 with 8 atoms in the primitive cell, and ended within 0.03 Å of the higher symmetry of space group R-3.", "Through its 6 F, Mn shares corners with 6 Sn. Through its 6 F, Sn shares corners with 6 Mn.", "The relaxed crystal is itself among the listed phases, one from the Materials Project, and the Materials Project or the COD lists a sample in that entry's space group, which needn't be the relaxed crystal's.", "Occupations of the d shells' natural orbitals, out of 1 for each spin, with U = 1.7 eV on Mn: Mn, majority 1.00 × 3, 0.99 × 2 and minority 0.06 × 2, 0.02 × 3."]}, "run_times": {"relaxation_and_ground_state": ["The learned potential PET-OMat, first guess at the structure, which DFT may not use (8 atoms): 15 s on 4 vCPUs (AMD EPYC).", "r²SCAN+U single point, 8 runs (spin-polarised): from 7 s (8 atoms, 98 k-points, light settings) to 16 s (8 atoms, 400 k-points) on 4 vCPUs (AMD EPYC), summing to 94 s.", "r²SCAN+U single point, 10 runs (spin-polarised): from 5 s (16 atoms, 64 k-points, light settings) to 17 s (16 atoms, 200 k-points) on 16 vCPUs (AMD EPYC), summing to 1.7 min.", "r²SCAN+U relaxation, 4 runs (spin-polarised): from 4 s (8 atoms, 60 k-points, 2 steps) to 15 s (8 atoms, 80 k-points, 9 steps) on 16 vCPUs (AMD EPYC), summing to 42 s.", "r²SCAN+U single point with band energies, 2 runs (16 atoms, 200 k-points, spin-polarised): 22 s (bands at 7 k-points) and 27 s (bands at 144 k-points) on 16 vCPUs (AMD EPYC).", "r²SCAN+U single point with band energies (16 atoms, 24 k-points, bands at 13 k-points, spin-polarised): 15 s on 4 vCPUs (AMD EPYC).", "r²SCAN+U+SOC single point with band energies (16 atoms, 24 k-points, bands at 13 k-points): 19 s on 16 vCPUs (AMD EPYC).", "Together these used 64 vCPU-minutes."]}}